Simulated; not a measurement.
{"formula": "Ru2Rh3Pt", "space_group": "Cmcm", "property": "plasma frequency and Fermi velocity", "method": {"name": "r²SCAN", "program": "The DFT code and BoltzTraP2 26.3.1", "known_error": "In our tests on 28 metals, its plasma frequencies missed the measured ones by 13% in the median and were mostly too high, most of all in the magnets Fe and FeSn, at 1.7 and 2.6 times the measured."}, "notes": ["BoltzTraP2 interpolated the bands from 11141 irreducible k-points. The sums over the Fermi surface are at 300 K, without spin–orbit coupling. The plasma frequency is Drude's, unscreened. All electrons are taken to have one mean free path λ, which isn't calculated. Correlations that make electrons heavier are left out."], "structure": {"cell": {"a": 2.701, "b": 14.09, "c": 8.776}, "sites": [["Ru", "4a", 0, 0, 0], ["Ru", "4c", 0, 0.4455, 0.25], ["Rh", "4c", 0, 0.107, 0.25], ["Rh", "8f", 0, 0.3382, 0.502], ["Pt", "4c", 0, 0.7791, 0.25]], "relaxed_in": "r²SCAN", "starting_structure": "a calculated one from the Alexandria database"}, "values": {"plasma_frequency_eV": 5.77, "rms_fermi_velocity_1e5_m_per_s": 4.04, "resistivity_times_mean_free_path_1e-16_ohm_m2": 6.46, "lowest_plasma_frequency_eV": 4.75, "highest_plasma_frequency_eV": 6.82, "resistivity_times_mean_free_path_along_best_axis_1e-16_ohm_m2": 4.65, "resistivity_times_mean_free_path_along_worst_axis_1e-16_ohm_m2": 9.87}, "ground_state": {"method": "r²SCAN", "program": "dft", "energy_above_hull_meV_per_atom": 44, "magnetic_order": "none"}, "notes_on_the_results": {"notes": ["The plasma frequency is 6.82 eV along a, 5.55 along c and 4.75 along b, with a root mean square of 5.77. On their own k-mesh, these sums have 1.09 states per eV and atom at the Fermi level.", "The resistivity times λ is 4.65 × 10⁻¹⁶ Ω m² along a, 6.77 along c and 9.87 along b, with a harmonic mean of 6.46."]}, "run_times": {"this_property": ["r²SCAN single point with band energies, 33 runs (12 atoms, 270 k-points): from 10 s (bands at 102 k-points) to 72 s (bands at 696 k-points) on 16 vCPUs, summing to 13 min.", "BoltzTraP2, band interpolation and Boltzmann transport, 4 runs (12 atoms, 21 bands): from 7 s (102 irreducible k-points) to 19 s (1,463 irreducible k-points) on 4 vCPUs (Intel Xeon), summing to 43 s.", "BoltzTraP2, band interpolation and Boltzmann transport, 2 runs (12 atoms, 21 bands): 57 s (3,998 irreducible k-points) and 8.3 min (11,141 irreducible k-points) on 32 vCPUs (AMD EPYC).", "Together these used 8.5 vCPU-hours."]}}